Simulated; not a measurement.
{"formula": "K2Ti6O13", "space_group": "C2/m", "property": "the band gap in the modified Becke–Johnson potential, a semilocal stand-in for a hybrid", "method": {"name": "the mBJ potential, starting from the crystal as relaxed in r²SCAN", "program": "VASP 6.6.1", "run_in": "mBJ", "in_general": "Tran and Blaha's potential (2009) is made for gaps. It is self-consistent on the ground state's structure and magnetic order, without spin–orbit coupling. In our tests against measured gaps, it erred by 0.2 eV without bias for 29 common s–p semiconductors, where r²SCAN was 0.55 too low. mBJ averaged 0.7 too low for wide-gap insulators, 0.4 for empty d shells and 1.3 for copper(I). Open d shells can be far off. VASP gives the potential and its levels, and our own scripts find the band edges.", "caveats": ["The authors of mBJ fitted its two parameters to the measured band gaps of 23 solids, and this crystal may have been among them."]}, "structure": {"cell": {"a": 15.625, "b": 3.787, "c": 9.138, "beta": 99.81}, "sites": [["K", "4i", 0.4545, 0, 0.2448], ["Ti", "4i", 0.1146, 0, 0.0965], ["Ti", "4i", 0.1709, 0, 0.4376], ["Ti", "4i", 0.2319, 0, 0.7761], ["O", "2a", 0, 0, 0], ["O", "4i", 0.0779, 0, 0.2908], ["O", "4i", 0.1346, 0, 0.6159], ["O", "4i", 0.1669, 0, 0.9157], ["O", "4i", 0.2392, 0, 0.2406], ["O", "4i", 0.2965, 0, 0.5716], ["O", "4i", 0.3581, 0, 0.887]], "relaxed_in": "r²SCAN", "starting_structure": "a measured one from the Crystallography Open Database"}, "values": {"band_gap_in_mBJ_in_eV": 3.81, "excess_of_the_least_direct_gap_over_the_band_gap_in_mBJ_in_eV": 0.02}, "notes_on_the_results": {"notes": ["Band gap in mBJ, by VASP, on the structure that r²SCAN gave: 3.81 eV, indirect, from the zone-boundary point k = (0.5, 0.5, 0) to Γ. The least direct gap is 3.83 eV, at the zone-boundary point k = (0.5, 0.5, −0.5). Here k is in the reciprocal axes of the conventional cell.", "The potential's strength c, which follows from the cell's mean of |∇ρ|/ρ, is 1.45. Becke and Johnson's own potential has c = 1.", "Band gap in r²SCAN itself, by our DFT code in the ground state: 3.29 eV, indirect, from the zone-boundary point k = (0.5, 0.5, −0.5) to Γ."]}, "run_times": {"this_calculation": ["VASP, mBJ ground state and band-edge search, with its SCF unconverged (21 atoms, 36 k-points): 21 min on 16 vCPUs (Intel Xeon).", "VASP, mBJ ground state and band-edge search (21 atoms, 36 k-points): 6.6 min on 16 vCPUs (Intel Xeon).", "Together these used 7.4 vCPU-hours."]}}